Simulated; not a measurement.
{"formula": "CsUOSe2", "space_group": "P2_1/m", "property": "Bader charges", "method": {"name": "r²SCAN+rVV10, with Bader's analysis of the density", "program": "our DFT code", "known_error": "In our tests on over 100 crystals, our DFT code's and VASP's mean charges of an element differed by 0.01 e in the median, and by about 0.3 e at most, in perchlorates, where our DFT code's match a calculation with all the electrons."}, "notes": ["Sites are numbered by element in the order of the structure's list, and are given only where an element's atoms differ by 0.05 e or more.", "A Bader charge is not an oxidation state: in a salt it's usually smaller, and in an alloy it also counts how the atoms share the space.", "Our own script averages the atoms' charges, and gives any maximum of the density on a bond between two like atoms of a non-metal or metalloid to those atoms.", "The values leave out spin–orbit coupling.", "The remaining notes are on the crystal's structure and ground state.", "A partly filled 5f shell has several states in r²SCAN, and a calculation can end in one that is up to 0.1 eV per atom above the lowest, with another gap and another ranking of the magnetic orders.", "The ground state's moments on uranium are the spins alone, without the orbital moments that spin–orbit coupling brings. The real moments on uranium, and their order, may be quite different, or they may vanish.", "r²SCAN puts the filled 5f levels of uranium too high and the empty ones too low, so the real gap may be much wider than r²SCAN's.", "With spin–orbit coupling a gap in r²SCAN+rVV10 is usually too narrow, so it needn't be nearer the real one than the gap without.", "r²SCAN+rVV10 can choose the wrong magnetic order, or give one to a crystal that really has none."], "structure": {"cell": {"a": 7.938, "b": 4.278, "c": 9.516, "beta": 105.15}, "sites": [["Cs", "2e", 0.1868, 0.25, 0.3202], ["U", "2e", 0.3129, 0.25, 0.8342], ["O", "2e", 0.074, 0.25, 0.7833], ["Se", "2e", 0.665, 0.25, 0.3505], ["Se", "2e", 0.681, 0.25, 0.9574]], "relaxed_in": "r²SCAN+rVV10", "starting_structure": "a calculated one from the Alexandria database"}, "values": {"mean_charges_e": {"Cs": 0.84, "U": 2.27, "O": -1.05, "Se": -1.03}, "charges_of_unlike_sites_e": {"Se1": -1.06, "Se2": -0.99}, "mean_basin_volumes_Å3": {"Cs": 38.3, "U": 19.5, "O": 18.5, "Se": 39.0}}, "ground_state": {"method": "r²SCAN+rVV10", "program": "our DFT code", "energy_above_hull_meV_per_atom": 64, "magnetic_order": "antiferromagnetic"}, "run_times": {"this_property": ["Our DFT code, r²SCAN+rVV10 single point with Bader charges (20 atoms, 60 k-points, spin-polarised): 2.4 min on 16 vCPUs (Intel Xeon)."]}}